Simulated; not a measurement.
{"formula": "BaNdZn3GaO7", "space_group": "P6_3mc", "property": "lattice thermal conductivity", "of": {"temperature_K": 300}, "method": {"name": "harmonic phonons by finite displacements in r²SCAN", "program": "Our DFT code for the forces and phonopy 4.13 for the interpolation, with our own scripts for the force constants and sums", "known_error": "In our tests of r²SCAN, 11 of 136 crystals with a measured structure had an imaginary mode, and in 7 crystals whose lowest mode was at 20i to 73i cm⁻¹, VASP's lay within 9 cm⁻¹ of it."}, "notes": ["Our tests of these vibrations against measurement had no crystal with a partly filled 4f shell in the core.", "The remaining notes are on the crystal's structure and ground state.", "Nd is calculated as trivalent, with its 4f electrons held in the core, so their moment and levels are left out. Its PAW file is pslibrary's, regenerated with an added f projector that was set by agreement with VASP.", "The gap in r²SCAN is usually too narrow, but the 4f levels that are left out, above all Pr's and Tb's, can really lie inside a wide gap, and make the real one narrower still."], "caution": "Some of these results are doubtful; see the notes after them.", "structure": {"cell": {"a": 6.419, "c": 10.514}, "sites": [["Ba", "2b", "1/3", "2/3", 0], ["Nd", "2b", "1/3", "2/3", 0.3438], ["Zn", "6c", 0.1692, 0.8308, 0.6562], ["Ga", "2a", 0, 0, 0.4068], ["O", "2a", 0, 0, 0.2282], ["O", "6c", 0.1549, 0.8451, 0.4673], ["O", "6c", 0.4945, 0.5055, 0.199]], "relaxed_in": "r²SCAN", "starting_structure": "a calculated one from the Open Quantum Materials Database"}, "values": {"conductivity_W_per_m_K": null}, "ground_state": {"method": "r²SCAN", "program": "our DFT code", "energy_above_hull_meV_per_atom": 5, "magnetic_order_without_4f_moments": "none"}, "notes_on_the_results": {"notes": ["No conductivity was calculated, since the Boltzmann equation needs every phonon to be real.", "There are imaginary modes at 4 of the 4 wavevectors that were calculated. The lowest calculated mode is 95i cm⁻¹ at Γ. It has 92% of its kinetic energy on O, and moves the atoms mostly perpendicular to c. O moves furthest. So the crystal would distort at 0 K, unless zero-point motion prevents it. Heat can make such a structure stable, which harmonic phonons can't show."]}, "run_times": {"this_property": ["Our DFT code, r²SCAN single point (26 atoms, 144 k-points): 80 s on 4 vCPUs (AMD EPYC).", "Our DFT code, r²SCAN single point, 76 runs: from 32 s (26 atoms, 144 k-points) to 1.7 min (52 atoms, 72 k-points) on 16 vCPUs, summing to 90 min.", "Our DFT code, r²SCAN DFPT permittivity and Born charges with their ground state (26 atoms, 75 k-points, 144-point k-mesh for the field's response in a reduced basis): 3.9 min on 16 vCPUs (AMD EPYC).", "phonopy, phonon spectrum and thermal properties from given force constants (26 atoms): 6 s on 4 vCPUs (AMD EPYC).", "phonopy, phonon density of states from given force constants (26 atoms): 4 s on 4 vCPUs (AMD EPYC).", "Together these used 25 vCPU-hours."]}}